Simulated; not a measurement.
{"formula": "Sr2Fe2O5", "space_group": "Ima2", "property": "phonon spectrum", "method": {"name": "harmonic phonons by finite displacements in r²SCAN+U", "program": "The DFT code for the forces and phonopy 4.13 for the interpolation, with our own scripts for the force constants and sums", "known_error": "In our tests of r²SCAN on magnetic insulators, mostly with a U, the highest optical frequency at Γ, without any longitudinal shift, was typically 1% from the measured one and at worst 35% (17 crystals), and the entropy, which lacks the spins' part, up to 22% too low (4)."}, "notes": ["The force constants are from frozen waves at 5 distinct wavevectors, on a superlattice that is at least 11 Å across.", "The LO–TO splitting is from Born charges and ε∞ found by perturbation theory with PBEsol+U, on the crystal as relaxed in PBEsol+U, with a U of 3.5 eV on Fe, so the longitudinal modes and the highest frequency are less sure than the rest.", "The optical frequencies at Γ are without the shift of the longitudinal modes.", "The sums over the modes are given whether or not the crystal survives to each temperature, and leave out anharmonicity, thermal expansion and the spins' part.", "An instability between the calculated wavevectors could be missed, as could a weak one to a uniform strain.", "The Debye temperature is that of a Debye spectrum with the same mean frequency, and can lie far from the usual one, which rests on the sound waves.", "The dispersion's lines are in the reciprocal axes of the conventional cell, and run from Γ up to the wave that doubles the primitive cell. A point with * is interpolated, which is least sure for the lowest branches, and can make a real mode imaginary. At ζ = 0 the longitudinal modes have their shift for that direction.", "Wavevectors q are in the reciprocal axes of the conventional cell. After ≡ comes the shortest equivalent one.", "The remaining notes are on the crystal's structure and ground state.", "In our tests on oxides, the gap in r²SCAN with a U missed measured ones by 0.5 eV on average, and was about as often too wide as too narrow.", "r²SCAN+U can choose the wrong magnetic order, or give one to a crystal that really has none."], "structure": {"cell": {"a": 15.473, "b": 5.708, "c": 5.543}, "sites": [["Sr", "8c", 0.1087, 0.017, 0], ["Fe", "4a", 0, 0, 0.4953], ["Fe", "4b", 0.25, 0.5683, 0.0356], ["O", "4b", 0.25, 0.6408, 0.3698], ["O", "8c", 0.0086, 0.7474, 0.2468], ["O", "8c", 0.1397, 0.0514, 0.4808]], "relaxed_in": "r²SCAN+U (U = 2.5 eV on Fe)", "starting_structure": "a calculated one from the Materials Project"}, "values": {"has_imaginary_modes": false, "highest_frequency_cm-1": 704, "optical_frequencies_at_gamma_cm-1": [109, 110, 118, 122, 124, 130, 131, 138, 146, 154, 158, 170, 176, 178, 184, 192, 200, 202, 222, 223, 227, 230, 258, 268, 279, 282, 288, 292, 293, 302, 314, 334, 352, 355, 358, 361, 377, 388, 390, 429, 430, 479, 504, 528, 552, 557, 599, 625, 650, 682, 696], "highest_longitudinal_frequency_at_gamma_cm-1": 698, "frequencies_at_zone_boundary_cm-1": {"q = (0, 1/2, 1/2)": [37, 51, 99, 100, 105, 112, 121, 123, 128, 130, 132, 142, 146, 160, 168, 179, 186, 191, 198, 204, 204, 216, 218, 243, 252, 264, 274, 276, 282, 291, 294, 299, 330, 346, 347, 360, 362, 373, 385, 408, 425, 438, 460, 462, 493, 494, 529, 531, 571, 604, 627, 656, 688, 689], "q = (1/2, 0, 1/2)": [56, 56, 93, 93, 109, 109, 125, 125, 131, 131, 143, 143, 154, 154, 176, 176, 184, 184, 203, 203, 227, 227, 240, 240, 255, 255, 260, 260, 299, 299, 303, 303, 316, 316, 333, 333, 361, 361, 398, 398, 423, 423, 457, 457, 462, 462, 541, 541, 587, 587, 674, 674, 690, 690], "q = (0, 0, 1) ≡ (1, 0, 0)": [57, 61, 92, 94, 105, 110, 116, 121, 124, 132, 133, 136, 156, 157, 163, 174, 183, 189, 198, 206, 210, 213, 223, 236, 242, 252, 263, 273, 284, 291, 299, 302, 308, 313, 342, 348, 362, 363, 376, 391, 391, 423, 428, 463, 483, 504, 526, 532, 594, 599, 651, 667, 696, 704], "q = (1/2, 1/2, 0)": [58, 68, 84, 92, 94, 107, 116, 116, 122, 128, 133, 133, 158, 160, 173, 175, 182, 183, 193, 200, 211, 212, 229, 253, 260, 261, 266, 274, 277, 288, 305, 312, 314, 319, 327, 332, 354, 379, 384, 398, 406, 444, 444, 445, 456, 471, 547, 580, 585, 599, 641, 675, 679, 702]}, "dispersion_cm-1": {"(ζ, 0, 0)": {"ζ = 0": [0, 0, 0, 109, 110, 118, 122, 124, 131, 138, 138, 154, 158, 160, 170, 176, 178, 184, 192, 202, 220, 223, 225, 230, 243, 258, 272, 279, 282, 288, 292, 293, 302, 314, 352, 353, 355, 358, 377, 388, 390, 423, 430, 454, 479, 504, 528, 552, 557, 599, 650, 682, 692, 696], "ζ = 1/2*": [37, 38, 64, 101, 109, 111, 117, 119, 129, 131, 141, 150, 155, 159, 175, 176, 182, 185, 195, 201, 208, 222, 223, 233, 244, 256, 264, 275, 284, 291, 294, 302, 303, 314, 346, 349, 360, 361, 377, 389, 391, 426, 426, 459, 481, 504, 528, 536, 580, 599, 651, 675, 696, 698], "ζ = 1": [57, 61, 92, 94, 105, 110, 116, 121, 124, 132, 133, 136, 156, 157, 163, 174, 183, 189, 198, 206, 210, 213, 223, 236, 242, 252, 263, 273, 284, 291, 299, 302, 308, 313, 342, 348, 362, 363, 376, 391, 391, 423, 428, 463, 483, 504, 526, 532, 594, 599, 651, 667, 696, 704]}, "(0, ζ, 0)": {"ζ = 0": [0, 0, 0, 109, 110, 118, 123, 124, 130, 132, 138, 146, 154, 158, 171, 176, 178, 186, 192, 200, 206, 222, 223, 227, 230, 258, 268, 282, 283, 292, 293, 302, 303, 334, 353, 355, 358, 361, 377, 388, 390, 398, 429, 442, 479, 504, 552, 554, 599, 625, 628, 650, 682, 698], "ζ = 1/2*": [60, 66, 83, 95, 103, 104, 112, 112, 121, 122, 139, 140, 154, 159, 163, 178, 184, 188, 191, 199, 212, 216, 226, 255, 257, 263, 269, 270, 276, 290, 304, 312, 314, 320, 325, 333, 353, 383, 385, 389, 415, 436, 444, 445, 465, 466, 554, 558, 599, 607, 633, 668, 686, 702], "ζ = 1": [57, 61, 92, 94, 105, 110, 116, 121, 124, 132, 133, 136, 156, 157, 163, 174, 183, 189, 198, 206, 210, 213, 223, 236, 242, 252, 263, 273, 284, 291, 299, 302, 308, 313, 342, 348, 362, 363, 376, 391, 391, 423, 428, 463, 483, 504, 526, 532, 594, 599, 651, 667, 696, 704]}, "(0, 0, ζ)": {"ζ = 0": [0, 0, 0, 109, 116, 118, 122, 124, 130, 131, 146, 148, 154, 158, 170, 176, 181, 184, 197, 200, 202, 222, 224, 227, 230, 267, 268, 279, 282, 288, 292, 293, 314, 334, 353, 355, 358, 361, 363, 388, 390, 414, 429, 430, 479, 528, 540, 552, 557, 625, 647, 660, 682, 696], "ζ = 1/2*": [51, 58, 87, 104, 114, 115, 116, 117, 132, 134, 142, 146, 152, 154, 162, 173, 191, 195, 201, 206, 227, 235, 236, 240, 244, 247, 264, 274, 295, 295, 306, 308, 314, 321, 332, 334, 347, 374, 393, 406, 412, 430, 453, 461, 461, 461, 537, 548, 569, 605, 660, 684, 688, 692], "ζ = 1": [57, 61, 92, 94, 105, 110, 116, 121, 124, 132, 133, 136, 156, 157, 163, 174, 183, 189, 198, 206, 210, 213, 223, 236, 242, 252, 263, 273, 284, 291, 299, 302, 308, 313, 342, 348, 362, 363, 376, 391, 391, 423, 428, 463, 483, 504, 526, 532, 594, 599, 651, 667, 696, 704]}}, "density_of_states": {"bin_width_cm-1": 40, "percent_of_modes": [0, 4, 10, 11, 9, 9, 9, 8, 8, 5, 5, 5, 2, 3, 3, 1, 4, 3]}, "mean_frequency_cm-1": 303, "mean_frequency_by_element_cm-1": {"Sr": 145, "Fe": 254, "O": 385}, "debye_temperature_of_the_mean_frequency_K": 580, "widest_gap_cm-1": 0, "zero_point_energy_meV_per_atom": 56.3, "vibrational_free_energy_meV_per_atom": {"50 K": 56, "100 K": 54, "200 K": 43, "298 K": 24, "600 K": -74, "1000 K": -260}, "vibrational_entropy_J_per_K_mol_atoms": {"50 K": 1.6, "100 K": 5.9, "200 K": 15.1, "298 K": 22.6, "600 K": 38.2, "1000 K": 50.5}, "isochoric_heat_capacity_J_per_K_mol_atoms": {"50 K": 3.5, "100 K": 9.5, "200 K": 17.0, "298 K": 20.4, "600 K": 23.6, "1000 K": 24.4}, "isochoric_specific_heat_at_298_K_J_per_g_K": 0.5, "mean_on_site_force_constant_N_per_m": {"Sr": 131, "Fe": 280, "O": 165}, "rms_displacement_along_one_axis_at_298_K_Å": {"Sr": 0.084, "Fe": 0.081, "O": 0.089}, "rms_displacement_along_one_axis_at_0_K_Å": {"Sr": 0.04, "Fe": 0.041, "O": 0.059}, "rms_displacement_by_axis_at_298_K_Å": {"Sr": {"a": 0.073, "b": 0.085, "c": 0.094}, "Fe": {"a": 0.102, "b": 0.069, "c": 0.068}, "O": {"a": 0.088, "b": 0.088, "c": 0.092}}}, "measured": ["Measured: highest zone-centre phonon 660 cm⁻¹ (Raman)."], "ground_state": {"method": "r²SCAN+U", "program": "dft", "energy_above_hull_meV_per_atom": 0, "magnetic_order": "antiferromagnetic"}, "notes_on_the_results": {"notes": ["The zone's boundary is listed only where a wave doubles the cell. The softest mode there has 52% of its kinetic energy on Fe and 45% on Sr. Fe moves furthest.", "The spectrum has no gap wider than 6 cm⁻¹.", "The forces are those of its calculated antiferromagnetic order at 0 K."]}, "run_times": {"this_property": ["r²SCAN+U single point, 130 runs (spin-polarised): from 56 s (36 atoms, 60 k-points) to 4.6 min (72 atoms, 30 k-points) on 16 vCPUs, summing to 5.2 h.", "PBEsol+U single point (36 atoms, 18 k-points, spin-polarised): 62 s on 4 vCPUs (AMD EPYC).", "PBEsol+U single point (36 atoms, 80 k-points, spin-polarised): 56 s on 16 vCPUs (AMD EPYC).", "PBEsol+U relaxation (36 atoms, 18 k-points, spin-polarised, 6 steps): 27 s on 16 vCPUs (AMD EPYC).", "PBEsol+U single point with band energies, 3 runs (36 atoms, 80 k-points, spin-polarised): from 43 s (bands at 7 k-points) to 99 s (bands at 47 k-points) on 16 vCPUs (AMD EPYC), summing to 3.6 min.", "PBEsol+U DFPT permittivity and Born charges with their ground state (36 atoms, 32 k-points, 256-point k-mesh for the field's response in a reduced basis, spin-polarised): 15 min on 16 vCPUs (AMD EPYC).", "phonopy, phonon spectrum and thermal properties from given force constants (18 atoms): 8 s on 4 vCPUs (AMD EPYC).", "phonopy, phonon density of states from given force constants (18 atoms): 5 s on 4 vCPUs (AMD EPYC).", "phonopy, phonon dispersion from given force constants (18 atoms): 2 s on 4 vCPUs (AMD EPYC).", "Together these used 89 vCPU-hours."]}}